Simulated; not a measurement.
{"formula": "ZrNb6Sn6", "space_group": "P6/mmm", "property": "optical response and colour of a metal", "method": {"name": "r²SCAN", "program": "dft", "known_error": "In our tests on 21 metals, its reflectance near 633 nm missed the measured one by 4 percentage points in the median, but by 19 to 28 in copper, TiN and AuAl₂, and in an earlier test by 38 in VN."}, "notes": ["The spectrum is that of independent particles, without local fields or spin–orbit coupling. The free electrons' damping isn't calculated, but taken as 0.1 eV. The transitions between bands are smeared by 0.1 eV, and their lifetimes, which would smooth peaks and dips, are left out.", "A reflectance is a flat surface's at normal incidence, and the colour is that of its mirror reflection in daylight. They and ε are means over polarisations. The film is free-standing and has that mean ε, and the sunlight is AM1.5G. The sphere is far smaller than the wavelength, and a value for a range is a mean over photon energy.", "The lowest plasmon is taken as the first energy at which ε₁ rises through zero with an ε₂ under 2, or under 5 if that zero is sharp. The strongest peak of energy loss can lie far higher. Over 8 eV ε₁ often grazes zero, so the plasmon can be many eV wide, and another zero could have counted. Its energy hasn't been tested against measurement."], "values": {"unscreened_plasma_energy_of_free_electrons_eV": 2.8, "least_unscreened_plasma_energy_over_polarisations_eV": 2.6, "polarisation_of_plasmon_and_onset": "across c", "lowest_plasmon_eV": 17.27, "interband_onset_eV": null, "reflectance_percent": {"450 nm": 47, "550 nm": 51, "633 nm": 54, "650 nm": 54}, "permittivity_at_633_nm": {"ε1": 1.4, "ε2": 22}, "interband_ε2": {"0.5 eV": 48, "0.75 eV": 50, "1 eV": 37, "1.25 eV": 30, "1.5 eV": 29, "2 eV": 21, "3 eV": 16, "5 eV": 14}, "colour_CIELAB": {"L*": 77, "a*": 1, "b*": 4, "C*": 4}, "sunlight_absorbed_by_an_opaque_piece_percent": 44, "daylight_through_a_10_nm_film_percent": 24, "width_of_hyperbolic_range_eV": 0.0, "absorption_of_a_small_sphere_in_water_um2_per_um3": {"400 to 700 nm": 13, "700 to 1350 nm": 4.5}, "mean_interband_ε2_from_800_to_2500_nm": 39}, "structure": {"cell": {"a": 5.735, "c": 9.599}, "sites": [["Zr", "1a", 0, 0, 0], ["Nb", "6i", 0.5, 0, 0.2483], ["Sn", "2c", "1/3", "2/3", 0], ["Sn", "2d", "1/3", "2/3", 0.5], ["Sn", "2e", 0, 0, 0.3177]], "relaxed_in": "r²SCAN", "starting_structure": "a guess, made by putting other elements into another crystal's structure, and relaxing or resizing it with learned potentials"}, "ground_state": {"method": "r²SCAN", "program": "dft", "energy_above_hull_meV_per_atom": 0, "magnetic_order": "none"}, "notes_on_the_results": {"notes": ["The free electrons' plasma energy is 2.80 eV (2.9 across c and 2.6 along c). The plasmon is given for light polarised across c, where the crystal conducts best. That polarisation's ε₁ first rises through zero at 0.44 eV, but with an ε₂ of 49 that is too damped to count as a plasmon. The lowest zero that is sharp, or has little loss, is the plasmon at 17.27 eV.", "For light polarised across c, the ε₂ of the transitions between bands is already over 1 at 0.3 eV, the lowest energy that is looked at, so no onset is given. A clear window, in which it stays under 1 just above the plasmon, is looked for only where the plasmon lies under 5 eV.", "At 633 nm, depending on the polarisation, it reflects 53% across c and 56% along c, a contrast of 3 points.", "The absorption of a small sphere of it in water has no strong, clear peak between 0.5 and 5 eV, but rises to 37 μm² per μm³ by 5 eV. The sphere's plasmon needs ε₁ near −3.5 and a small ε₂.", "From 3.02 eV to 3.45 eV, ε₁ is negative for one polarisation and positive for another, and that is the widest of several such stretches. But to count as hyperbolic it has to be larger in size than ε₂ in both, and no such range is 0.05 eV wide. Within that stretch it comes nearest at 3.16 eV, where ε is 2.8 + 15i across c and −2.4 + 14i along c."]}, "run_times": {"this_property": ["r²SCAN single point with independent-particle optics (13 atoms, 320 k-points, 202 bands, k·p interpolation between the k-points): 1.7 min on 4 vCPUs (AMD EPYC)."]}}